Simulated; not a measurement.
{"formula": "MgSbS2Br", "space_group": "C2/m", "property": "orbital make-up of the electronic states", "method": {"name": "r²SCAN+rVV10, with Löwdin's projections of the states", "program": "our DFT code", "known_error": "In our tests on 61 crystals, our DFT code and VASP agreed within 0.05 eV on a centre and 1 point on a share nine times in ten, but another choice of orbitals often changes a share by 10 to 60% of itself, and typically moves a centre by 0.1 eV, or by 0.3 for an early metal's d and 0.7 for a metal's p."}, "notes": ["Our DFT code projects the states on free atoms' orbitals, made orthogonal by Löwdin's method, and our own script averages over energy, so counts and shares are approximate.", "A shell's centre is the mean energy of the middle 80% of its filled states, over all its element's atoms, and its marks are the means around their 10% and 90% points. Its count includes its share of the bonds, so a formally empty shell has one too.", "Energies are from the valence-band top, and states are counted down to −17 eV. A shell may have gaps between its marks, so its centre is a mean and needn't be a level. Weight in a distant band can pull a mark far out, and the centre too.", "The shares of the highest filled and the lowest empty state are means over any states that are degenerate with them. Those within 0.3 eV can differ, since a flatter band nearby can outweigh that state.", "The rest of the states lies in shells that aren't named, such as most elements' outer s, or in no orbital, as between the atoms. Most metals' empty p shells aren't projected on, so their neighbours' counts and shares take in part of that weight.", "These states are calculated without spin–orbit coupling, which would split Br 4p and Sb 5p.", "The remaining notes are on the crystal's structure and ground state.", "The gap in r²SCAN+rVV10 is typically 20 to 30% too narrow, by our tests."], "structure": {"cell": {"a": 12.613, "b": 3.835, "c": 9.605, "beta": 91.29}, "sites": [["Mg", "2a", 0, 0, 0], ["Mg", "2c", 0, 0, 0.5], ["Sb", "4i", 0.2926, 0, 0.1909], ["S", "4i", 0.0736, 0, 0.7568], ["S", "4i", 0.3608, 0, 0.9508], ["Br", "4i", 0.3671, 0, 0.5674]], "relaxed_in": "r²SCAN+rVV10", "starting_structure": "a calculated one, made by putting other elements into a structure from the Materials Project or the Crystallography Open Database and relaxing it with the learned potential PET-OMat"}, "values": {"filled_shells": {"Sb 5s": {"electrons_per_atom": 1.9, "centre_eV": -7.79, "lower_mark_eV": -13.2, "upper_mark_eV": -1.0}, "Sb 5p": {"electrons_per_atom": 2.3, "centre_eV": null, "lower_mark_eV": null, "upper_mark_eV": -1.2}, "S 3p": {"electrons_per_atom": 4.8, "centre_eV": -2.47, "lower_mark_eV": null, "upper_mark_eV": -0.7}, "Br 4p": {"electrons_per_atom": 5.7, "centre_eV": -1.97, "lower_mark_eV": -3.7, "upper_mark_eV": -0.9}}, "shares_within_0.3_eV_of_the_valence_band_top_percent": {"S 3p": 64, "Sb 5s": 14, "Br 4p": 11, "Sb 5p": 9, "the rest": 3}, "shares_within_0.3_eV_of_the_conduction_band_bottom_percent": {"Sb 5p": 62, "S 3p": 16, "Br 4p": 2, "Sb 5s": 1, "the rest": 18}, "shares_of_the_highest_filled_state_percent": {"S 3p": 64, "Sb 5p": 16, "Sb 5s": 12, "Br 4p": 6, "the rest": 3}, "shares_of_the_lowest_empty_state_percent": {"Sb 5p": 65, "S 3p": 12, "Sb 5s": 2, "Br 4p": 1, "the rest": 21}}, "ground_state": {"method": "r²SCAN+rVV10", "program": "our DFT code", "energy_above_hull_meV_per_atom": 0, "magnetic_order": "none"}, "notes_on_the_results": {"notes": ["Part of Sb 5p lies far down, among the s bands, which pull its lower mark down to −12.2 eV, and can pull its centre too, which comes out at −4.17 eV, so neither is given as a value.", "Part of S 3p lies far down, among the s bands, which pull its lower mark down to −5.2 eV, so that isn't given as a value."]}, "run_times": {"this_property": ["Our DFT code, r²SCAN+rVV10 single point with density of states (10 atoms, 147 k-points, 1,350-point k-mesh for the density of states): 21 s on 16 vCPUs (Intel Xeon)."]}}